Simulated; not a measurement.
{"defect": "interstitial H", "place": "3.8 Å inside the electrode from interface 1", "stack": "amorphous HfO₂ between W(110) electrodes with 6.2 more O per nm²", "series": ["Interstitial H, in a stack of amorphous HfO₂ between W(110) electrodes with 6.2 more O per nm², by its depth", "Interstitial H inside the electrode, for amorphous HfO₂ between electrodes, by the electrode"], "model": "The clean cell has 250 atoms and an area of 114 Å², with sides of 10.4 and 11.0 Å. It repeats the electrode and the oxide with no vacuum, so it's a shorted capacitor with two interfaces, whose outer planes of metal are 19.9 Å apart. The electrode is 5 atomic planes of bcc W(110). It has r²SCAN's lattice. The oxide has 7 O atoms beyond its formula for each interface. So thin a glass lies partly in layers along the electrodes. The learned potential PET-MAD melted the oxide and cooled it over 19 ps to its bulk's density, with springs that kept the electrode whole and the layers from mixing. r²SCAN took the lowest of 3 such stacks, tried 28 local disturbances on it (none of the last round lowered it by over 0.06 eV), and relaxed its atoms and period. It is one model, and a real interface has many structures. A barrier comes from a straight line through the oxide's inner potentials, extended towards the metal, though in a glass they can bend. ", "method": "Plane-wave PAW DFT, with waves that fade out about a cutoff of 510 eV and end at 561, a shifted 2×2×1 k-mesh and 0.2 eV of Gaussian smearing, extrapolated to none. The meta-GGA r²SCAN relaxed all the atoms. The screened hybrid HSE06, the meta-GGA LAK and the GGA PBEsol are single points on its structures. Each functional's last run had a search for lower electronic states, and a free spin unless a note says otherwise. A hybrid gives the oxide the widest gap of these, and is the least suited to the metal. The learned potential PET-MAD tried it in 14 voids of this region, and relaxed 21 more starts around the best. r²SCAN relaxed 5 of the resulting forms. Before r²SCAN's lowest form was chosen, another learned potential relaxed 64 distortions of the best so far, and r²SCAN relaxed 3 of the new forms that it gave. The lattice is the clean stack's. Every formation energy includes r²SCAN's step to a 4×4×1 mesh, which is −0.01 eV. The oxide's band edges are its bulk's in the same functional, lined up by the potential at its inner atoms. A glass's lie in the tails of its bands. The cell is neutral, so any charge on the defect comes from the electrodes, whose Fermi level sets it. Every value is for this cell's 8.8 × 10¹³ defects per cm², with no correction to a lone defect. Inside the oxide that density favours smaller charges, lowers a positive defect's levels and raises a negative one's. No value has vibrations or temperature.", "known_errors": "Against 10 measured barriers for electrons, in stacks with stoichiometric interfaces, HSE06 was 1.34 eV off on average (42% of their size), mostly too low. That failed our check, as it did no better between like cases than predicting no change. Against 8 measured barriers for electrons, in stacks with oxidised interfaces, HSE06 was 0.80 eV off on average (25% of their size), mostly too low. That failed our check, as it did no better between like cases than predicting no change. A defect's shift of the barrier had the measured sign in 9 of 9 cases in HSE06, as a median over sites, though 7 of those medians were under 0.1 eV. No formation energy or size of a shift was checked. Where this model's barriers differ from a real gate's, a defect inside the oxide can take another charge there, and its energy differs by about its charge times that. In r²SCAN, doubling the cell's area (at one k-point) lowered the formation energies of charged defects inside the oxide by 0.07 to 0.21 eV in HfO₂ (four cases, averaging 3.5% of their mean size) and by 0.4 to 0.5 eV in SiO₂ (three, 23%). It moved two in amorphous Al₂O₃ by −0.1 and +0.7 eV, the second of which had rebuilt the small cell's glass, and two at an interface by up to 0.06 eV. A harder search, from other random starts, agreed within 0.02 eV in 22 of 23 sampled cases, and lowered one O vacancy in a glass by 1.4 eV (23%). Both used only PET-MAD. Further starts from another learned potential lowered 5 of 50 cases by over 0.1 eV, by a median of 0.4 eV (19%) and up to 4.8, and the method says whether this case had those. No search annealed, so a lower form can still be missed, above all in a glass.", "conventions": "A formation energy exchanges atoms with H₂ molecules. Edges and peaks count from the Fermi level, and the near atoms' places from the defect, with z rising through the oxide from interface 1 to 2. The barrier runs from the Fermi level to the oxide's conduction edge. The bands' shift fades towards a far electrode because the two are shorted. The barrier's shift follows that of the bands back to the nearer interface, and a positive one raises the electrode's effective work function.", "formation_energy_eV": {"HSE06": 0.74, "LAK": 0.94, "r²SCAN": 0.76, "PBEsol": 0.53}, "shift_of_that_barrier_eV": {"HSE06": 0.0, "LAK": 0.0, "r²SCAN": 0.0, "PBEsol": 0.0}, "agreement_of_the_functionals": {"formation_energy": "the same sign in all, with a spread of 0.41 eV, or 55% of its mean size", "shift_of_the_barrier": "within 0.02 eV of zero in all, with a spread of 0.00 eV"}, "relaxed_structure": {"r²SCAN": {"bonds_angstrom": {"H251": {"W53": 1.83, "W38": 1.84, "W34": 1.86, "W37": 1.87}}, "largest_move_of_a_host_atom_angstrom": {"within 5 Å": 0.1, "beyond": 0.03}, "near_atoms_angstrom": {"H251": [0.0, 0.0, 0.0], "W53": [-0.35, 0.42, 1.75], "W38": [-1.59, -0.62, -0.69], "W34": [0.88, 1.48, -0.68], "W37": [1.14, -1.31, -0.69], "W57": [-0.12, -2.29, 1.55], "W52": [2.32, -0.27, 1.59], "W35": [-1.8, 2.13, -0.62], "W21": [-0.35, 0.42, -2.95], "W54": [-2.98, 1.62], "W50": [2.06, 2.48, 1.56], "W58": [-2.76, -1.66, 1.6], "W63": [-0.58, 3.16, 1.63], "W42": [-1.31, -3.34, -0.66], "W33": [3.52, 0.77, -0.7], "W25": [-0.09, -2.31, -2.98], "W20": [2.31, -0.25, -2.99]}}}, "other_minima_without_the_electronic_search": {"r²SCAN": [{"eV_higher": 0.04, "bonded_to": "four W"}]}, "electrons": {"HSE06": {"oxide_edges_nearest_the_defect_in_the_clean_stack_eV": {"valence": -4.11}, "bader_charges": {"H251": -0.57, "W53": 0.14, "W38": 0.1, "W34": 0.09, "W37": 0.08}, "their_changes_from_the_clean_stack": {"W53": 0.08, "W38": 0.08, "W34": 0.08, "W37": 0.07}, "spin_on_the_near_atoms_muB": 0.0, "shift_of_the_oxide's_bands_eV_by_distance_from_that_interface": {"4 Å": 0.0, "7 Å": 0.0, "10 Å": 0.01, "13 Å": 0.01, "16 Å": 0.01}}, "LAK": {"oxide_edges_nearest_the_defect_in_the_clean_stack_eV": {"valence": -3.47}, "bader_charges": {"H251": -0.66, "W53": 0.17, "W38": 0.11, "W34": 0.1, "W37": 0.09}, "their_changes_from_the_clean_stack": {"W53": 0.09, "W38": 0.09, "W34": 0.09, "W37": 0.08}, "spin_on_the_near_atoms_muB": 0.0, "shift_of_the_oxide's_bands_eV_by_distance_from_that_interface": {"4 Å": 0.0, "7 Å": 0.0, "10 Å": 0.01, "13 Å": 0.01, "16 Å": 0.01}}, "r²SCAN": {"oxide_edges_nearest_the_defect_in_the_clean_stack_eV": {"valence": -3.37}, "bader_charges": {"H251": -0.58, "W53": 0.15, "W38": 0.11, "W34": 0.09, "W37": 0.09}, "their_changes_from_the_clean_stack": {"W53": 0.09, "W38": 0.08, "W34": 0.09, "W37": 0.07}, "spin_on_the_near_atoms_muB": 0.0, "shift_of_the_oxide's_bands_eV_by_distance_from_that_interface": {"4 Å": 0.0, "7 Å": 0.0, "10 Å": 0.01, "13 Å": 0.01, "16 Å": 0.01}}, "PBEsol": {"oxide_edges_nearest_the_defect_in_the_clean_stack_eV": {"valence": -3.04}, "bader_charges": {"H251": -0.52, "W53": 0.13, "W38": 0.1, "W34": 0.09, "W37": 0.09}, "their_changes_from_the_clean_stack": {"W53": 0.08, "W38": 0.08, "W34": 0.08, "W37": 0.07}, "spin_on_the_near_atoms_muB": 0.0, "shift_of_the_oxide's_bands_eV_by_distance_from_that_interface": {"4 Å": 0.0, "7 Å": 0.0, "10 Å": 0.01, "13 Å": 0.01, "16 Å": 0.01}}}, "run_times": ["survey of an interstitial's places with the learned potential PET-MAD (251 atoms): 75 s on 16 vCPUs (AMD EPYC).", "search of the defect's forms with the learned potential PET-MAD (251 atoms): 116 s on 16 vCPUs (Intel Xeon).", "relaxation with r²SCAN, 9 runs (250 to 251 atoms): 175 to 1,277 s each on 16 vCPUs (AMD EPYC, AMD EPYC 9755, Intel Xeon, Intel Xeon 6975P-C).", "single point with r²SCAN, 4 runs (250 to 251 atoms): 482 to 2,531 s each on 32 vCPUs (AMD EPYC, AMD EPYC 9755, Intel Xeon).", "relaxations with a learned potential, and not DFT (251 atoms): 8 s on one shared H100.", "single point with HSE06, 2 runs (250 to 251 atoms): 222 to 248 s each on one H100.", "single point with LAK, 2 runs (250 to 251 atoms): 974 to 5,741 s each on 32 vCPUs (AMD EPYC, Intel Xeon).", "single point with PBEsol, 2 runs (250 to 251 atoms): 487 to 1,558 s each on 32 vCPUs (AMD EPYC, AMD EPYC 9755)."]}